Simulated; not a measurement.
{"formula": "Ni4Ir3Zn", "space_group": "C2/m", "property": "electric field gradients and quadrupole couplings", "method": {"name": "r²SCAN", "program": "our DFT code", "known_error": "These runs use our DFT code's usual PAW data, as the ground state did."}, "notes": ["The gradients are for atoms at rest. Vzz is the tensor's principal value of largest size. A coupling is the size of eQVzz/h, for the isotope's tabulated quadrupole moment Q (Stone, IAEA, INDC(NDS)-0833, 2021). A site's number counts its element's sites in the structure's order.", "Spin–orbit coupling is left out, which can move the gradients at and beside Ir. In our tests it moved some heavy elements' by next to nothing, and Bi's in Bi₂Se₃ by over half.", "The gradients are those of the magnetic state, whose order, uneven filling of the orbitals or slight distortion can give a site a gradient or an asymmetry that the structure's symmetry forbids. Where it makes a site's atoms differ, the largest is given. An NQR line leaves out the hyperfine field of that order, which would split it.", "The remaining notes are on the crystal's structure and ground state.", "r²SCAN can give a metal moments that are too large, or that the real one lacks, and can choose the wrong order."], "caution": "Some of these results are doubtful; see the notes after them.", "structure": {"cell": {"a": 17.033, "b": 2.656, "c": 4.413, "beta": 94.62}, "sites": [["Ni", "4i", 0.1296, 0, 0.3802], ["Ni", "4i", 0.2511, 0, 0.7442], ["Ir", "2a", 0, 0, 0], ["Ir", "4i", 0.3699, 0, 0.1198], ["Zn", "2d", 0, 0.5, 0.5]], "relaxed_in": "r²SCAN", "starting_structure": "a calculated one from the Alexandria database"}, "values": {"sites": {"Ni1": {"Vzz_1e21_V_per_m2": -2.13, "asymmetry": 0.37, "isotope": "61Ni", "quadrupole_coupling_size_MHz": 8.36, "highest_NQR_line_MHz": 4.27}, "Ni2": {"Vzz_1e21_V_per_m2": 2.41, "asymmetry": 0.97, "isotope": "61Ni", "quadrupole_coupling_size_MHz": 9.46, "highest_NQR_line_MHz": 5.42}, "Ir1": {"Vzz_1e21_V_per_m2": -9.59, "asymmetry": 0.27, "Vzz_axis": "along b (towards a neighbouring Ir)", "isotope": "191Ir", "quadrupole_coupling_size_MHz": 189, "highest_NQR_line_MHz": 95.7}, "Ir2": {"Vzz_1e21_V_per_m2": 5.3, "asymmetry": 0.2, "Vzz_axis": "at 18° to its shortest bond (to Ni)", "isotope": "191Ir", "quadrupole_coupling_size_MHz": 105, "highest_NQR_line_MHz": 52.7}, "Zn": {"Vzz_1e21_V_per_m2": -5.47, "asymmetry": 0.13, "isotope": "67Zn", "quadrupole_coupling_size_MHz": 16.1, "highest_NQR_line_MHz": 4.83}}}, "ground_state": {"method": "r²SCAN", "program": "our DFT code", "energy_above_hull_meV_per_atom": 49, "magnetic_order": "ferromagnetic", "kind_of_order_is_decided_in_this_method": false}, "notes_on_the_results": {"notes": ["By Löwdin's projections in our DFT code, Ir1's d orbitals hold 8.16 electrons, and dxy + dx²−y² − (dxz + dyz)/2 − dz² is +0.11, with z along the axis of Vzz; Ir2's d orbitals hold 8.03 electrons, and dxy + dx²−y² − (dxz + dyz)/2 − dz² is −0.16, with z along the axis of Vzz. These counts move charge from anions to cations, so they compare only between sites with like neighbours, and to about 0.03 electron. A positive imbalance makes Vzz more positive, but uneven p orbitals, which aren't counted, often outweigh it.", "The gradient at Ir1 and Ir2 is less sure than the known error says.", "The gradient at Ni1 and Ni2 is less sure than the known error says. In our repeats of gradients over 0.3 × 10²¹ V/m² that passed our other checks, our DFT code's and VASP's sizes differed by over a quarter at 17 of 48 sites of Ni, against 4% of the sites of most other elements.", "At Ni1, Ni2 and Zn, a coarser mesh of k-points may change the gradient by up to a quarter, or by 0.04 × 10²¹ V/m² where it is small.", "Where the asymmetry is near 1, Vzz's sign and axis say little.", "The remaining notes are on the crystal's structure and ground state.", "The magnetic order is undecided, since the lowest states are too close to rank with confidence."]}, "run_times": {"this_property": ["Our DFT code, r²SCAN single point with electric field gradients (8 atoms, 4,096 k-points, spin-polarised): 88 s on 16 vCPUs (AMD EPYC).", "Our DFT code, r²SCAN single point with electric field gradients on a coarser k-mesh as a check (8 atoms, 1,980 k-points, spin-polarised): 71 s on 16 vCPUs (Intel Xeon).", "Our DFT code, r²SCAN single point (8 atoms, 960 k-points, spin-polarised): 2.7 min on 16 vCPUs (Intel Xeon).", "Together these used 85 vCPU-minutes."]}}